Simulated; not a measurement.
{"formula": "V3AuN", "space_group": "Cmmm", "property": "Bader charges", "method": {"name": "r²SCAN, with Bader's analysis of the density", "program": "our DFT code", "known_error": "In our tests on over 100 crystals, our DFT code's and VASP's mean charges of an element differed by 0.01 e in the median, and by about 0.3 e at most, in perchlorates, where our DFT code's match a calculation with all the electrons."}, "notes": ["Sites are numbered by element in the order of the structure's list, and are given only where an element's atoms differ by 0.05 e or more.", "A Bader charge is not an oxidation state: in a salt it's usually smaller, and in an alloy it also counts how the atoms share the space.", "Our own script averages the atoms' charges, and gives any maximum of the density on a bond between two like atoms of a non-metal or metalloid to those atoms.", "Electrons between the atoms, as in an electride, count as an atom's unless the density has a maximum there.", "The values leave out spin–orbit coupling.", "The remaining notes are on the crystal's structure and ground state.", "A non-collinear magnetic order, of which none was calculated, may be lower.", "r²SCAN can give a metal moments that are too large, or that the real one lacks, and can choose the wrong order."], "caution": "The crystal's structure or ground state is in some doubt; see the notes after the results.", "structure": {"cell": {"a": 5.582, "b": 11.411, "c": 3.987}, "sites": [["V", "4e", 0.25, 0.25, 0], ["V", "4g", 0.2415, 0, 0], ["V", "4j", 0, 0.1276, 0.5], ["Au", "4j", 0, 0.3738, 0.5], ["N", "4i", 0, 0.126, 0]], "relaxed_in": "r²SCAN", "starting_structure": "a calculated one from the Alexandria database"}, "values": {"mean_charges_e": {"V": 1.14, "Au": -1.58, "N": -1.85}, "charges_of_unlike_sites_e": {"V1": 1.21, "V2": 1.18, "V3": 1.04}, "mean_basin_volumes_Å3": {"V": 10.3, "Au": 23.0, "N": 9.7}}, "ground_state": {"method": "r²SCAN", "program": "our DFT code", "energy_above_hull_meV_per_atom": 33, "magnetic_order": "antiferromagnetic"}, "notes_on_the_results": {"notes": ["The remaining notes are on the crystal's structure and ground state.", "The crystal lies 33 meV per atom above another structure of this formula, one from our own calculations in space group Pm-3m."]}, "run_times": {"this_property": ["Our DFT code, r²SCAN single point with Bader charges (20 atoms, 500 k-points, spin-polarised): 4.0 min on 16 vCPUs (Intel Xeon)."]}}